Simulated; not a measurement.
{"formula": "Zr2RuCu", "space_group": "P4/mmm", "property": "Mössbauer parameters", "of": {"nucleus": "99Ru"}, "method": {"name": "r²SCAN", "program": "dft", "known_error": "In our tests its isomer shifts missed 11 measured ones by 0.06 mm/s on average, of a range of 1.9."}, "notes": ["The parameters are for atoms at rest. Velocities are for the γ ray of 89.4 keV. The coupling is eQVzz, for the excited level's tabulated quadrupole moment Q of +231 mb (Stone, IAEA, INDC(NDS)-0833, 2021).", "The isomer shift is against Ru metal, from the density at the nucleus by a straight line that is fitted to the measured shifts of 11 sites. Four of those are complex ions, which we calculated in salts of our own choice. We haven't compared this nucleus's calculated couplings with measured ones."], "caution": "Some of these results are doubtful; see the notes after them.", "structure": {"cell": {"a": 4.629, "c": 3.233}, "sites": [["Zr", "2e", 0, 0.5, 0.5], ["Ru", "1a", 0, 0, 0], ["Cu", "1c", 0.5, 0.5, 0]], "relaxed_in": "r²SCAN", "starting_structure": "a calculated one from the Alexandria database"}, "values": {"sites": {"Ru": {"isomer_shift_mm_per_s": 0.15, "quadrupole_coupling_mm_per_s": -0.09, "Vzz_1e21_V_per_m2": -1.16, "asymmetry": 0, "Vzz_axis": "along c"}}}, "ground_state": {"method": "r²SCAN", "program": "dft", "energy_above_hull_meV_per_atom": 52, "magnetic_order": "none"}, "notes_on_the_results": {"notes": ["At Ru, a coarser mesh of k-points changes the quadrupole coupling by 0.01 mm/s.", "By Löwdin's projections, Ru's d orbitals hold 7.43 electrons, and dxy + dx²−y² − (dxz + dyz)/2 − dz² is +0.03, with z along the axis of Vzz. These counts move charge from anions to cations, so they compare only between sites with like neighbours, and to about 0.03 electron. A positive imbalance makes Vzz more positive, but uneven p orbitals, which aren't counted, often outweigh it."]}, "run_times": {"this_property": ["r²SCAN single point with electric field gradients (4 atoms, 13,872 k-points): 15 s on 16 vCPUs (AMD EPYC).", "r²SCAN single point with electric field gradients (4 atoms, 5,508 k-points): 25 s on 4 vCPUs (AMD EPYC).", "r²SCAN single point (4 atoms, 3,000 k-points): 25 s on 4 vCPUs (AMD EPYC).", "Together these used 7.3 vCPU-minutes."]}}